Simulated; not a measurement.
{"formula": "Ba2MgC6O6N6", "space_group": "R-3", "property": "point defect", "of": {"defect": "interstitial H"}, "method": {"name": "HSE06 supercell at one k-point, with the atoms held where r²SCAN left them after a search in PBEsol, and corrected for its size", "program": "VASP 6.6.1, with our DFT code for the band gap and the permittivities, and pydefect 0.10.1 for the correction", "known_error": "Hydrogen's levels were 0.09 eV from measured ones on average in eight semiconductors, though in wide gaps it came out deep where a shallow state is also seen."}, "notes": ["Charges from +1 to −1 were calculated, in a supercell of 84 atoms whose images lie 9.9 Å apart. There, at one mean-value k-point, away from Γ, VASP relaxed ten defect structures with PBEsol, and then, with r²SCAN, the best at each charge that the defect held. A relaxation stops, often at its first step in the second functional, once it is predicted to gain under 4 meV more in the first or 8 meV in the second, and that gain is counted. One that runs out of steps may have up to 50 meV left. The size correction (after Kumagai and Oba) uses a static permittivity of 6.9 to 8.7 by axis.", "Only its likeliest places were calculated, so a lower one may have been missed. Only the nearest neighbours are listed, so longer bonds may be left out.", "The remaining notes are on the crystal's structure and ground state.", "The gap in r²SCAN is typically 20 to 30% too narrow, by our tests."], "caution": "Some of these results are doubtful; see the notes after them.", "values": {"host_band_gap_eV": 5.69, "stable_charges": [1, -1], "transition_levels": [{"charges": "+1/-1", "above_valence_band_eV": 3.87, "below_conduction_band_eV": 1.82}]}, "structure": {"cell": {"a": 6.986, "c": 16.975}, "sites": [["Ba", "6c", 0, 0, 0.216], ["Mg", "3a", 0, 0, 0], ["C", "18f", 0.0583, 0.2121, 0.5896], ["O", "18f", 0.0265, 0.7772, 0.0778], ["N", "18f", 0.0595, 0.219, 0.4101]], "relaxed_in": "r²SCAN", "starting_structure": "a measured one from the Crystallography Open Database"}, "ground_state": {"method": "r²SCAN", "program": "our DFT code", "energy_above_hull_meV_per_atom": 2, "magnetic_order": "none"}, "notes_on_the_results": {"notes": ["VASP then ran HSE06 on three of the defect's structures and on the perfect cell, with the atoms held. Those are the states that were stable in r²SCAN or might become so, and the hybrid hasn't tested any other charge. The valence-band top is the perfect cell's highest level, moved by r²SCAN's step from its k-point to the true top, and the gap of 5.7 eV is HSE06's by our DFT code.", "As the Fermi level rises through the gap, the defect's charge goes from +1 to −1. (+1/−1) lies 3.87 eV above the valence-band top and 1.82 eV below the conduction-band bottom. It takes more than one electron at once (negative U), and there the charge 0 lies 0.66 eV higher.", "Counting from the valence-band top, the study from r²SCAN's energies, in the same gap, has (+1/−1) at 3.79 eV.", "At a charge of +1, it has 1 N at 1.02 Å. At a charge of −1, it has 1 C at 1.11 Å.", "HSE06 often makes so wide a gap too narrow, by a few tenths of an eV or, in the widest, by over 2 eV, so levels may lie further from one edge or both than is given, and one just inside the true gap may be missed."]}, "run_times": {"this_property": ["Our DFT code, r²SCAN single point (21 atoms, 50 k-points): 9 s on 4 vCPUs (AMD EPYC).", "Our DFT code, HSE06 single point with band energies (21 atoms, 3×3×3 k-mesh, bands at 2 k-points): 35 s on 16 vCPUs (AMD EPYC).", "Our DFT code, r²SCAN single point with band energies (21 atoms, 98 k-points, bands at 4 k-points): 12 s on 4 vCPUs (AMD EPYC).", "Our DFT code, r²SCAN DFPT Γ-point phonons, permittivity and Born charges with their ground state (21 atoms, 50 k-points, further k-points of its own for the field's response): 28 s on 16 vCPUs (AMD EPYC).", "pydefect, finite-size charge corrections, 12 runs: 2 to 3 s each on 4 vCPUs, summing to 33 s.", "Its runs, timed or not, include those on the perfect crystal, and the semilocal search for the defect's structures."]}}